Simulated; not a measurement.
{"formula": "La6Cu2Sn7", "space_group": "C2/m", "property": "Mössbauer parameters", "of": {"nucleus": "119Sn"}, "method": {"name": "r²SCAN", "program": "dft", "known_error": "In our tests its isomer shifts missed 27 measured ones by 0.12 mm/s on average, and its splittings were typically a quarter off, and too large for tin(II)."}, "notes": ["The parameters are for atoms at rest. Velocities are for the γ ray of 23.87 keV. The splitting has the sign of eQVzz, for the excited level's tabulated quadrupole moment Q of −132 mb (Stone, IAEA, INDC(NDS)-0833, 2021). A site's number counts its element's sites in the structure's order.", "The hyperfine field rests on the calculated magnetic order, leaves out its orbital and dipolar parts, and isn't given as a value. At Sb in Pd₂MnSb it was 15% too large (Phys. Rev. C 13, OSTI 7362589).", "The isomer shift is against CaSnO₃ or SnO₂, from the density at the nucleus by a straight line that is fitted to the measured shifts of 27 sites. How well it ranks similar crystals hasn't been tested.", "Spin–orbit coupling is left out, which can move the gradients at and beside Sn. In our tests it moved some heavy elements' by next to nothing, and Bi's in Bi₂Se₃ by over half.", "The gradients are those of the magnetic state, whose order, uneven filling of the orbitals or slight distortion can give a site a gradient or an asymmetry that the structure's symmetry forbids."], "caution": "The crystal's structure or ground state is in some doubt; see the notes after the results.", "structure": {"cell": {"a": 14.925, "b": 4.692, "c": 12.189, "beta": 92.87}, "sites": [["La", "4i", 0.197, 0, 0.7994], ["La", "4i", 0.3624, 0, 0.4951], ["La", "4i", 0.4663, 0, 0.8057], ["Cu", "4i", 0.1688, 0, 0.0975], ["Sn", "2a", 0, 0, 0], ["Sn", "4i", 0.0154, 0, 0.6207], ["Sn", "4i", 0.18, 0, 0.3174], ["Sn", "4i", 0.3408, 0, 0.0197]], "relaxed_in": "r²SCAN", "starting_structure": "a guess, made by putting other elements into another crystal's structure, and relaxing or resizing it with learned potentials"}, "values": {"sites": {"Sn1": {"isomer_shift_mm_per_s": 2.12, "quadrupole_splitting_mm_per_s": 2.02, "Vzz_1e21_V_per_m2": -23.4, "asymmetry": 0.48, "Vzz_axis": "at 52° to its shortest bond (to Cu)", "contact_hyperfine_field_T": null}, "Sn2": {"isomer_shift_mm_per_s": 1.97, "quadrupole_splitting_mm_per_s": 1.41, "Vzz_1e21_V_per_m2": -16.9, "asymmetry": 0.22, "Vzz_axis": "along b", "contact_hyperfine_field_T": null}, "Sn3": {"isomer_shift_mm_per_s": 1.88, "quadrupole_splitting_mm_per_s": -1.38, "Vzz_1e21_V_per_m2": 16.5, "asymmetry": 0.29, "Vzz_axis": "at 71° to its shortest bond (to Cu)", "contact_hyperfine_field_T": null}, "Sn4": {"isomer_shift_mm_per_s": 2.01, "quadrupole_splitting_mm_per_s": 1.76, "Vzz_1e21_V_per_m2": -21.1, "asymmetry": 0.15, "Vzz_axis": "along c", "contact_hyperfine_field_T": null}}, "mean_isomer_shift_mm_per_s": 1.97}, "ground_state": {"method": "r²SCAN", "program": "dft", "energy_above_hull_meV_per_atom": 9, "magnetic_order": "ferromagnetic", "kind_of_order_is_decided_in_this_method": false}, "notes_on_the_results": {"notes": ["At Sn1 the calculation gives a contact hyperfine field of −1.5 T, counted as positive along the crystal's net spin moment.", "At Sn2 the calculation gives a contact hyperfine field of −4.1 T, counted as positive along the crystal's net spin moment.", "At Sn3 the calculation gives a contact hyperfine field of −4.7 T, counted as positive along the crystal's net spin moment.", "At Sn4 the calculation gives a contact hyperfine field of −0.4 T, counted as positive along the crystal's net spin moment.", "By Löwdin's projections, Sn1's valence shell holds 1.47 s and 2.85 p electrons, of which the p orbital along the axis of Vzz holds 1.16 electrons, and the two across it 0.85 each on average; Sn2's valence shell holds 1.38 s and 2.93 p electrons, of which the p orbital along the axis of Vzz holds 1.13 electrons, and the two across it 0.90 each on average; Sn4's valence shell holds 1.44 s and 2.96 p electrons, of which the p orbital along the axis of Vzz holds 1.14 electrons, and the two across it 0.91 each on average. These counts move charge from anions to cations, so they compare only between sites with like neighbours, and to about 0.03 electron. In our tests such counts followed large changes of a gradient, but not always those of about 10%. In a few test crystals an s electron was worth about +3.6 mm/s of shift, and a p electron −0.4.", "The remaining notes are on the crystal's structure and ground state.", "The magnetic order is undecided, since the lowest states are too close to rank with confidence. DFT often gives a metal weak moments that the real one lacks, so this one's may not be real."]}, "run_times": {"this_property": ["r²SCAN single point with electric field gradients, 2 runs (15 atoms, spin-polarised): 2.0 min (225 k-points) and 3.9 min (576 k-points) on 16 vCPUs (AMD EPYC).", "r²SCAN single point (15 atoms, 225 k-points, spin-polarised): 2.2 min on 16 vCPUs (AMD EPYC).", "Together these used 2.2 vCPU-hours."]}}